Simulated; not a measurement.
{"formula": "Fe3Sn2S2", "space_group": "R-3m", "property": "Bader charges", "method": {"name": "r²SCAN, with Bader's analysis of the density", "program": "our DFT code", "known_error": "In our tests on over 100 crystals, our DFT code's and VASP's mean charges of an element differed by 0.01 e in the median, and by about 0.3 e at most, in perchlorates, where our DFT code's match a calculation with all the electrons."}, "notes": ["Sites are numbered by element in the order of the structure's list, and are given only where an element's atoms differ by 0.05 e or more.", "A Bader charge is not an oxidation state: in a salt it's usually smaller, and in an alloy it also counts how the atoms share the space.", "Our own script averages the atoms' charges, and gives any maximum of the density on a bond between two like atoms of a non-metal or metalloid to those atoms.", "Electrons between the atoms, as in an electride, count as an atom's unless the density has a maximum there.", "The values leave out spin–orbit coupling.", "The remaining notes are on the crystal's structure and ground state.", "r²SCAN can give a metal moments that are too large, or that the real one lacks, and can choose the wrong order.", "r²SCAN puts the magnetic metals Cr, Fe and Co too low in energy beside many of their compounds, so this crystal's energy above the hull may be too high."], "values": {"mean_charges_e": {"Fe": 0.4, "Sn": 0.34, "S": -0.94}, "charges_of_unlike_sites_e": {"Sn1": 0.4, "Sn2": 0.28}, "mean_basin_volumes_Å3": {"Fe": 12.0, "Sn": 21.2, "S": 20.3}}, "structure": {"cell": {"a": 5.5, "c": 13.636}, "sites": [["Fe", "9d", 0.5, 0, 0.5], ["Sn", "3a", 0, 0, 0], ["Sn", "3b", 0, 0, 0.5], ["S", "6c", 0, 0, 0.2839]], "relaxed_in": "r²SCAN", "starting_structure": "a calculated one from the Alexandria database"}, "ground_state": {"method": "r²SCAN", "program": "our DFT code", "energy_above_hull_meV_per_atom": 111, "magnetic_order": "ferromagnetic"}, "run_times": {"this_property": ["Our DFT code, r²SCAN single point with Bader charges (7 atoms, 9×9×9 k-mesh, spin-polarised): 67 s on 4 vCPUs (AMD EPYC)."]}}